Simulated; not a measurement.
{"formula": "Y2Fe2Si2C", "space_group": "C2/m", "property": "Bader charges", "method": {"name": "r²SCAN, with Bader's analysis of the density", "program": "our DFT code", "known_error": "In our tests on over 100 crystals, our DFT code's and VASP's mean charges of an element differed by 0.01 e in the median, and by about 0.3 e at most, in perchlorates, where our DFT code's match a calculation with all the electrons."}, "notes": ["A Bader charge is not an oxidation state: in a salt it's usually smaller, and in an alloy it also counts how the atoms share the space.", "Our own script averages the atoms' charges, and gives any maximum of the density on a bond between two like atoms of a non-metal or metalloid to those atoms.", "Electrons between the atoms, as in an electride, count as an atom's unless the density has a maximum there.", "The remaining notes are on the crystal's structure and ground state.", "r²SCAN can give a metal moments that are too large, or that the real one lacks, and can choose the wrong order."], "caution": "The crystal's structure or ground state is in some doubt; see the notes after the results.", "structure": {"cell": {"a": 10.712, "b": 3.938, "c": 6.811, "beta": 130.12}, "sites": [["Y", "4i", 0.4413, 0, 0.7069], ["Fe", "4i", 0.2007, 0, 0.0979], ["Si", "4i", 0.1595, 0, 0.7143], ["C", "2a", 0, 0, 0]], "relaxed_in": "r²SCAN", "starting_structure": "a calculated one from the Materials Project"}, "values": {"mean_charges_e": {"Y": 1.73, "Fe": -0.15, "Si": -0.82, "C": -1.52}, "mean_basin_volumes_Å3": {"Y": 14.6, "Fe": 13.6, "Si": 19.9, "C": 13.5}}, "ground_state": {"method": "r²SCAN", "program": "our DFT code", "energy_above_hull_meV_per_atom": 0, "magnetic_order": "antiferromagnetic"}, "notes_on_the_results": {"notes": ["The remaining notes are on the crystal's structure and ground state.", "In its magnetic order, a distortion shifts atoms by up to 0.02 Å, which is averaged out in the structure that is given."]}, "run_times": {"this_property": ["Our DFT code, r²SCAN single point with Bader charges (14 atoms, 432 k-points, spin-polarised): 92 s on 16 vCPUs (Intel Xeon)."]}}